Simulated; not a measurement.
{"step": "Ta(NH)Cl4* → TaCl4* + NH*", "face": "ε-TaN(10-11)", "about": "Part of a network of reactions for the thermal atomic layer deposition of TaN on itself. The slab was cut from the crystal at rev-vdW-DF2's lattice (a = 5.210, c = 2.913 Å), and is 9.2 Å thick, with its lowest 58% of atoms held and N outermost. In rev-vdW-DF2 it had the lowest surface energy of 12 endings with the film's own formula, of 4 low-index faces that aren't polar, each in its smallest cell. In rev-vdW-DF2's tests of this slab with Cl, CO and an adatom, a finer k-mesh than the energies' moved an energy of adsorption by up to 0.02 eV (0.7%), a wider cell (where the site was the same) by 0.006 eV (0.3%), and more held layers by 0.03 eV (1.1%), where the percentages are of those energies' mean size. Vibrations are taken on a rigid slab, so by the reduced mass the stretch of a bond to one of its N, other than H's, can be a quarter or more too low. The film is taken to be this form of the crystal, though it may grow in another, or be amorphous.", "method": "Plane-wave PAW DFT in our DFT code. rev-vdW-DF2 made the structures and vibrations, from starts that learned potentials proposed, and r²SCAN+rVV10, optB88-vdW and RPBE are single points on those structures. optB88-vdW is close kin to rev-vdW-DF2, so their agreement shows little, and RPBE has no dispersion, so it binds large fragments too weakly. A star marks what is adsorbed. Each fragment is alone in its cell on a clean face, where a film that grows is crowded and rough. Energies are electronic, with no zero-point energy unless they say so. The slab is Ta48N48, with its lowest 56 atoms held, in a cell of 1.12 nm² by 27.5 Å, with a dipole correction. Its k-mesh is 2×2 shifted for structures and 3×3 shifted for energies, which are extrapolated from a Gaussian smearing of 0.2 eV. Each energy had a search for lower electronic states. rev-vdW-DF2's also tested for a magnet, and the other methods have spin only where it found one. Wavenumbers are with the slab held still, so by the reduced mass the stretch of a bond to one of its atoms is too low, by up to about half where that atom is much the lighter. Reactants and products are each at their lowest found, and apart, from runs that aren't among those timed here. Atoms count as bonded within 1.22 times the sum of their covalent radii plus 0.1 Å, and hollows of different stacking aren't told apart.", "search": "The learned potential PET-MAD began 36 scans and 80 guesses with the bonds half made, and refined the lowest, which it also tried at 24 other places. Another learned potential climbed from 32 copies of the lowest tops. A second search began from a low pose of Ta(NH)Cl4* that DFT had relaxed, and DFT also tried pulling that apart. DFT tried 4 of the lowest paths, and a lower one may exist. Moves between sites and conformers are taken to be faster than the step. One calculator jumped between all these structures, which is the likely cause of any warning on its trajectory's energy.", "known_errors": ["Against 15 barriers of small molecules on Ru, Rh, Ir and NiAl, derived from measurements (three are those of functionals that match molecular beams, one of them RPBE), the mean absolute error was 0.41 eV (46% of the mean size) in rev-vdW-DF2, 0.50 (55%) in r²SCAN+rVV10, 0.35 (39%) in optB88-vdW and 0.16 (18%) in RPBE. On average rev-vdW-DF2 put the 7 from the gas 0.56 eV (77%) too low, the 5 splittings on the surface 0.29 eV (31%) too low and the 3 recombinations 0.28 eV (22%) too high. In rev-vdW-DF2, 29 differences between them of over 0.2 eV (0.87 on average) were 58% off, and 86% had the right sign. So rev-vdW-DF2 missed our pass mark (0.2 eV and 25%, with differences under 50% off and 85% right in sign). RPBE met it. Trends between faces are barely tested. No measured case had a halogen, a precursor or a large ligand, or was on Mo or a silicide.", "In all 26 whole reactions that were checked against tabulated enthalpies (of metal halides, carbonyls and RuO₄), all four methods put the way from the gaseous precursor to the film too far uphill, by a mean 1.6 to 1.9 eV a molecule (47% to 57% of the mean size). Their spread doesn't show this error, and how it's shared among the steps is unknown.", "A random 162 steps were searched again on PET-MAD alone, about three times as hard and from another seed. In rev-vdW-DF2 its top was over 0.1 eV lower (about 14% of a typical barrier) in 24, and that much higher in 11. Only 10 of the lower ones were converged saddles that lead to the products, and those were at most 0.5 eV lower.", "As a test of the program alone, VASP made r²SCAN+rVV10 single points on the same structures for 1099 steps of smaller fragments without spin. Its barriers differed from our DFT code's by a mean 0.004 eV (0.6% of their mean size), and by at most 0.03."], "outcome": "The top is a saddle that was converged on DFT's forces, with a negative curvature along its mode. DFT relaxations from its two sides gave the structures before and after it. Those could stop at 0.05 eV/Å, so either may be a shelf and no true minimum.", "top_above_the_reactants_eV": {"rev-vdW-DF2": 0.85, "r²SCAN+rVV10": 0.94, "optB88-vdW": 0.85, "RPBE": 0.7, "range": "0.24 eV, 29% of their mean size (0.09 eV without RPBE)"}, "reaction_energy_eV": {"rev-vdW-DF2": -0.63, "r²SCAN+rVV10": -0.65, "optB88-vdW": -0.59, "RPBE": -0.59, "range": "0.06 eV, 10% of their mean size (0.06 eV without RPBE)", "signs": "agree"}, "rates": {"about": "By transition-state theory, at kT/h over the highest in free energy of the top and the two sides, with no tunnelling, diffusion or count of equivalent paths. Where two fragments meet, a constant is per site, and is to be multiplied by both coverages. The adsorbate's atoms vibrate harmonically on a rigid slab, with imaginary modes and those under 50 cm⁻¹ raised to that, which understates the entropy of what is loosely bound.", "°C": [200, 300, 400], "forward": {"rev-vdW-DF2_zero_point_change_to_the_top_eV": 0.0, "rev-vdW-DF2_prefactor_over_the_top_at_300_°C_per_s": "2.5e+12", "log10_rate_constant_per_s": {"rev-vdW-DF2": [3.4, 4.9, 6.0], "r²SCAN+rVV10": [2.3, 4.1, 5.3], "optB88-vdW": [3.4, 5.0, 6.1], "RPBE": [4.9, 6.2, 7.1], "range": [2.6, 2.1, 1.8], "range_without_RPBE": [1.1, 0.9, 0.8]}}, "backward": {"rev-vdW-DF2_zero_point_change_to_the_top_eV": 0.01, "rev-vdW-DF2_prefactor_over_the_top_at_300_°C_per_s": "4.0e+12", "log10_rate_constant_per_s": {"rev-vdW-DF2": [-3.2, -0.5, 1.5], "r²SCAN+rVV10": [-4.4, -1.4, 0.6], "optB88-vdW": [-2.7, -0.1, 1.8], "RPBE": [-1.3, 1.2, 2.9], "range": [3.1, 2.6, 2.3], "range_without_RPBE": [1.7, 1.3, 1.2]}}}, "in_rev-vdW-DF2": {"apart": {"Ta(NH)Cl4*": "Ta to 1 N and 2 Ta; Cl to 1 Ta (×3); N to 2 Ta", "TaCl4*": "Ta to 2 N and 4 Ta; Cl to 1 Ta (×2); Cl to 2 Ta", "NH*": "N to 3 Ta"}, "along_the_path": {"before": {"eV_against_the_top_on_the_structures_mesh": -0.86, "parting_Ta1–N6_Å": 1.99, "bonded": "Ta to 1 N and 2 Ta; Cl to 1 Ta (×3); N to 2 Ta"}, "top": {"eV_against_the_top_on_the_structures_mesh": 0.0, "parting_Ta1–N6_Å": 3.15, "bonded": "Ta to 1 N and 2 Ta; Cl to 1 Ta; Cl to 2 Ta; N to 2 Ta"}, "after": {"eV_against_the_top_on_the_structures_mesh": -0.04, "parting_Ta1–N6_Å": 3.77, "bonded": "Ta to 1 N and 2 Ta; Cl to 1 Ta; Cl to 2 Ta; N to 3 Ta"}}, "at_the_top": {"bonds_to_the_slab_Å": {"Ta1–N(s)": [1.94], "Ta1–Ta(s)": [3.12, 3.16], "Cl4–Ta(s)": [2.61], "Cl5–Ta(s)": [2.56, 2.8], "N6–Ta(s)": [2.03, 2.08]}, "own_bonds_Å": {"Ta1–Cl2": 2.31, "Ta1–Cl3": 2.32, "Ta1–Cl4": 2.43, "Ta1–Cl5": 2.59, "N6–H7": 1.02}, "bader_charge_e": -1.27, "bader_charges_e": {"Ta1": 2.09, "Cl2": -0.55, "Cl3": -0.56, "Cl4": -0.59, "Cl5": -0.66, "N6": -1.38, "H7": 0.38}, "work_function_eV": {"clean": 4.28, "with_it": 4.63}, "d_band_centre_of_the_bonded_atoms_when_clean_eV": 0.9, "largest_move_of_a_slab_atom_Å": 0.2, "wavenumbers_cm-1": "21 46 53 66 84 92 120 153 173 178 183 200 237 293 352 363 486 601 633 813 3406", "structure_Å": "Ta1 0.00 0.00 1.89; Cl2 0.15 1.97 3.09; Cl3 0.60 -1.89 3.10; Cl4 -2.42 0.01 2.05; Cl5 2.49 0.49 1.39; N6 -1.48 -2.40 0.49; H7 -1.25 -2.67 1.45; Ta(s) 1.32 -0.74 -0.84; Ta(s) -2.03 -0.67 -0.43; N(s) -0.25 0.37 0.00; Ta(s) 3.46 1.92 -0.51; Ta(s) -0.66 -3.32 -1.19"}}, "doubts": ["Some of these results are doubtful; see the notes after them."], "notes_on_the_results": {"doubts": ["Ta(NH)Cl4* is 0.61 eV higher in rev-vdW-DF2 in the lowest pose found with no bond past the usual limit.", "On a rigid slab the saddle has no imaginary mode, so its lowest one is left out of the rates."]}, "run_times": ["a search for a fragment's poses with the learned potential PET-MAD (103 atoms): 798 s on 16 vCPUs (AMD EPYC).", "a search for a step's saddles with the learned potential PET-MAD, 2 runs (103 atoms): 1,403 to 2,976 s each on 16 vCPUs (AMD EPYC).", "rev-vdW-DF2 search for a saddle and its ends in our DFT code, with the learned potential PET-MAD choosing the steps, 3 runs (103 atoms): 929 to 3,904 s each on 16 vCPUs (AMD EPYC, Intel Xeon).", "rev-vdW-DF2 relaxation of a slab in our DFT code (96 atoms): 72 s on 16 vCPUs (AMD EPYC).", "rev-vdW-DF2 single point on a slab in our DFT code, with a search for lower electronic states, 3 runs (96 to 103 atoms): 88 to 949 s each on 16 vCPUs (AMD EPYC, Intel Xeon).", "r²SCAN+rVV10 single point on a slab in our DFT code, with a search for lower electronic states, 2 runs (96 to 103 atoms): 280 to 355 s each on 16 vCPUs (AMD EPYC).", "optB88-vdW single point on a slab in our DFT code, with a search for lower electronic states, 2 runs (96 to 103 atoms): 127 to 198 s each on 16 vCPUs (Intel Xeon).", "RPBE single point on a slab in our DFT code, with a search for lower electronic states, 2 runs (96 to 103 atoms): 103 to 109 s each on 16 vCPUs (AMD EPYC, Intel Xeon).", "searches for saddles and their ends with a learned potential, and not DFT (103 atoms): 16 s on one shared H100.", "rev-vdW-DF2 force constants of an adsorbate by finite differences in our DFT code, 2 runs (103 atoms): 560 to 675 s each on 16 vCPUs (AMD EPYC)."]}